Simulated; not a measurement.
{"formula": "Sc", "space_group": "P6_3/mmc", "property": "the elastic constants, and the bulk, shear and Young's moduli", "method": {"name": "small strains, starting from the crystal as relaxed in LDA", "program": "our DFT code", "run_in": "LDA", "as_run": ["Our DFT code strained the relaxed crystal, in LDA."], "in_general": "The cell is strained slightly along each independent direction, its atoms are relaxed, and the elastic constants are read from the stresses, in the ground state's own method and magnetic order. The moduli are Hill's means for a dense polycrystal at 0 K. They say how a perfect crystal gives at first, and nothing of when it yields or breaks. Our DFT code, VASP or ABINIT gives the forces and stresses, and our own scripts fit the constants to them. Outside our DFT code they also relax the atoms, and they correct VASP's stress for its cutoff."}, "notes": ["Our DFT code strained the relaxed crystal, in LDA."], "values": {"bulk_modulus_in_GPa": 62, "shear_modulus_in_GPa": 37, "Young's_modulus_in_GPa": 92}, "structure": {"cell": {"a": 3.231, "c": 4.984}, "sites": [["Sc", "2c", "1/3", "2/3", 0.25]], "relaxed_in": "LDA", "starting_structure": "a measured one from the Crystallography Open Database"}, "notes_on_the_results": {"notes": ["Elastic constants in GPa (atoms relaxed under strains of about 2%, x along a and y in the plane of a and b): C₁₁ = 115, C₁₂ = 40.6, C₁₃ = 33.6, C₃₃ = 113, C₄₄ = 34.7.", "A polycrystal, by Hill's mean: bulk modulus 61.9 GPa, shear modulus 36.8 GPa, Young's modulus 92.2 GPa, Poisson's ratio 0.25."]}, "run_times": {"this_calculation": ["Our DFT code, LDA relaxation in a fixed cell for the elastic constants, 2 runs (2 atoms, 10,625 k-points, 1 step): 4 s each on 4 vCPUs (AMD EPYC).", "Our DFT code, LDA relaxation in a fixed cell for the elastic constants, 2 runs (2 atoms, 10,625 k-points, 3 steps): 11 to 23 s each on 16 vCPUs (AMD EPYC).", "Together these used 9.6 vCPU-minutes."]}}